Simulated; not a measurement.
{"formula": "Mg4In7Sn", "space_group": "P-1", "property": "optical response and colour of a metal", "method": {"name": "r²SCAN", "program": "dft", "known_error": "In our tests on 21 metals, its reflectance near 633 nm missed the measured one by 4 percentage points in the median, but by 19 to 28 in copper, TiN and AuAl₂, and in an earlier test by 38 in VN."}, "notes": ["The spectrum is that of independent particles, without local fields or spin–orbit coupling. The free electrons' damping isn't calculated, but taken as 0.1 eV. The transitions between bands are smeared by 0.1 eV, and their lifetimes, which would smooth peaks and dips, are left out.", "A reflectance is a flat surface's at normal incidence, and the colour is that of its mirror reflection in daylight. They and ε are means over polarisations. The film is free-standing and has that mean ε, and the sunlight is AM1.5G. The sphere is far smaller than the wavelength, and a value for a range is a mean over photon energy.", "The lowest plasmon is taken as the first energy at which ε₁ rises through zero with an ε₂ under 2, or under 5 if that zero is sharp. The strongest peak of energy loss can lie far higher. Over 8 eV ε₁ often grazes zero, so the plasmon can be many eV wide, and another zero could have counted. Its energy hasn't been tested against measurement.", "The remaining notes are on the crystal's structure and ground state.", "The crystal's structure is within 0.1 Å of space group C2/m."], "values": {"unscreened_plasma_energy_of_free_electrons_eV": 6.67, "least_unscreened_plasma_energy_over_polarisations_eV": 6.5, "polarisation_of_plasmon_and_onset": "none, as they are those of the mean ε", "lowest_plasmon_eV": 11.53, "interband_onset_eV": null, "reflectance_percent": {"450 nm": 89, "550 nm": 88, "633 nm": 87, "650 nm": 87}, "permittivity_at_633_nm": {"ε1": -41, "ε2": 21}, "interband_ε2": {"0.5 eV": 239, "0.75 eV": 146, "1 eV": 85, "1.25 eV": 52, "1.5 eV": 38, "2 eV": 19, "3 eV": 5.0, "5 eV": 1.0}, "plasmonic_quality_−ε1/ε2_at_633_nm": 2.0, "colour_CIELAB": {"L*": 95, "a*": 0, "b*": -1, "C*": 1}, "sunlight_absorbed_by_an_opaque_piece_percent": 12, "daylight_through_a_10_nm_film_percent": 13, "width_of_hyperbolic_range_eV": 0.0, "absorption_of_a_small_sphere_in_water_um2_per_um3": {"400 to 700 nm": 4.0, "700 to 1350 nm": 1.2}, "mean_interband_ε2_from_800_to_2500_nm": 101}, "structure": {"cell": {"a": 4.458, "b": 5.594, "c": 12.868, "alpha": 81.42, "beta": 80.2, "gamma": 66.47}, "sites": [["Mg", "2i", 0.3379, 0.6568, 0.6678], ["Mg", "2i", 0.3395, 0.4046, 0.9173], ["In", "1a", 0, 0, 0], ["In", "2i", 0.0062, 0.2369, 0.7541], ["In", "2i", 0.3221, 0.1906, 0.1629], ["In", "2i", 0.331, 0.9256, 0.4118], ["Sn", "1g", 0, 0.5, 0.5]], "relaxed_in": "r²SCAN", "starting_structure": "a calculated one from the Alexandria database"}, "ground_state": {"method": "r²SCAN", "program": "dft", "energy_above_hull_meV_per_atom": 62, "magnetic_order": "none"}, "notes_on_the_results": {"notes": ["The free electrons' plasma energy is 6.67 eV (6.8 at 29° from b, 6.7 along a and 6.5 at 26° from c). With the transitions between bands, the lowest plasmon lies at 11.53 eV, where the mean ε₁ rises through zero and ε₂, with the free electrons' part, is 0.08.", "The mean ε₂ of the transitions between bands is already over 1 at 0.3 eV, the lowest energy that is looked at, so no onset is given. A clear window, in which it stays under 1 just above the plasmon, is looked for only where the plasmon lies under 5 eV.", "At 633 nm, depending on the polarisation, the reflectance runs from 84 to 90%, a contrast of 6 points.", "The absorption of a small sphere of it in water has no strong, clear peak between 0.5 and 5 eV, but rises to 79 μm² per μm³ by 5 eV. The sphere's plasmon needs ε₁ near −3.5 and a small ε₂."]}, "run_times": {"this_property": ["r²SCAN single point with independent-particle optics (12 atoms, 240 k-points, 120-point k-mesh for the optics, 156 bands, k·p interpolation between the k-points): 2.4 min on 16 vCPUs (AMD EPYC)."]}}